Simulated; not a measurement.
{"formula": "Sr4Ca3Sn3N2", "space_group": "Cmmm", "property": "band gap", "method": {"name": "HSE06, without phonons or spin–orbit coupling, but for the values that name the coupling", "program": "dft", "known_error": "In our tests HSE06 closed several narrow gaps, of up to 0.3 eV, and an optical one of 0.75 eV. A zero can also be false where the real crystal has a lower symmetry."}, "notes": ["The calculation keeps the crystal's symmetry, so it could miss a gap that needs orbitals or charges to order, or atoms to pair."], "caution": "The crystal's structure or ground state is in some doubt; see the notes after the results.", "values": {"band_gap_eV": 0.0, "band_gap_with_spin_orbit_eV": 0.0}, "structure": {"cell": {"a": 4.881, "b": 25.089, "c": 5.271}, "sites": [["Sr", "4i", 0, 0.1963, 0], ["Sr", "4j", 0, 0.0945, 0.5], ["Ca", "2a", 0, 0, 0], ["Ca", "4i", 0, 0.4079, 0], ["Sn", "2c", 0.5, 0, 0.5], ["Sn", "4j", 0, 0.2897, 0.5], ["N", "4i", 0, 0.0993, 0]], "relaxed_in": "r²SCAN", "starting_structure": "a calculated one from the Open Quantum Materials Database"}, "ground_state": {"method": "r²SCAN", "program": "dft", "energy_above_hull_meV_per_atom": 2, "band_gap_eV": 0.0, "band_gap_with_spin_orbit_eV": 0.0, "magnetic_order": "none"}, "notes_on_the_results": {"notes": ["The valence and conduction bands overlap, by at least 0.43 eV.", "When HSE06 is made self-consistent with spin–orbit coupling, any gap is still under 0.05 eV.", "The remaining notes are on the crystal's structure and ground state.", "The ground state's bands, in r²SCAN, touch or overlap only slightly, and that functional can close a real gap."]}, "run_times": {"this_property": ["HSE06 single point with band energies (12 atoms, 60 k-points, bands at 8 k-points): 24 s on 16 vCPUs (AMD EPYC).", "HSE06+SOC single point with band energies (12 atoms, 60 k-points, bands at 2 k-points): 2.5 min on 32 vCPUs (AMD EPYC).", "Together these used 86 vCPU-minutes."]}}